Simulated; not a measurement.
{"conductor": "MoP (WC type)", "space_group": "P-6m2 (187)", "shape": "a free-standing (0001) film with both faces ending in Mo", "atoms_in_the_bare_cut's_repeat": "Mo4P3", "cover_on_the_upper_face": "H", "nominal_thickness_nm_at_r²SCAN's_lattice": 1.11, "series": ["The (0001) films of MoP (WC type) with both faces ending in Mo, with H on the upper face", "Covers on the 1.11 nm (0001) film of MoP (WC type) with both faces ending in Mo"], "about": "The ballistic conductance counts the channels that are open along the current, with the atoms at rest. It's the most that this perfect periodic structure could pass, with ideal contacts, and isn't a resistivity: a real line conducts far less once it's longer than a mean free path, and roughness can scatter its surface's states most.", "method": "Plane-wave PAW DFT in VASP, in r²SCAN, PBEsol, RPBE and PBEsol+SOC, at 450 eV, with the datasets H, P and Mo_pv, about 13 Å of vacuum and no dipole correction. The structure is r²SCAN's, and in PBEsol and RPBE it's scaled evenly to that method's own bulk volume, without being relaxed again. PBEsol+SOC adds spin–orbit coupling to PBEsol's converged potential, without further self-consistency. The self-consistent run, which gives the work function, has a Gaussian smearing of 0.06 eV, and k-points that span 60 Å or more. In its fixed potential we took the bands and their slopes at 126 k-points in r²SCAN. Our own script then continued each level linearly across its cell of that mesh, found the chemical potential at 300 K, and averaged the number of open channels over the electrons' energies. The bulk's values are calculated likewise, along the same direction. The nominal thickness is that of a layer that holds the conductor's atoms at the bulk's mean volume for an atom. The adsorption energy is over the bare film and half of a molecule of H2, at 0 K and with no zero-point energy, so a negative one binds. 1 fΩ m² is 10⁻¹⁵ Ω m², and one quantum is 77.5 µS.", "structure_found_by": "It's a flat cut through the crystal. It keeps r²SCAN's bulk lattice along its plane, in the shortest repeat. PBEsol relaxed all its atoms, both as cut and from a shaken start with no symmetry. The shaken one ended no lower, to within 4 meV, so r²SCAN then relaxed the other. Longer repeats and other packings weren't searched, so it needn't be the lowest form, and a real film might reconstruct or break up. One H atom in each 2 of those repeats was then set on the upper face at 6 places in turn, and the whole film was shaken and relaxed in PBEsol. Those ended up to 0.24 eV apart, and r²SCAN relaxed the lowest, in any symmetry that it nearly had and that cost it no energy. It did the same for the next that was over 0.02 eV higher, and this is the lower of the two. Other coverages, other orders and starts beneath the face weren't tried. The cover has one atom in every 2 repeats of the bare film, or 5.5 per nm². It's perfectly ordered, so it changes the bands but scatters nothing. Its atoms lie 3.2 Å apart, in rows that are 5.6 Å apart and run at 60° to [11-20] and 30° to [1-100]. r²SCAN's relaxation has 0.1 eV of smearing, and k-points that span 40 Å or more. With those it also tried a start with parallel moments and one with mixed signs. No moment of 0.1 μB stayed that lowers the cell by 3 meV, so the final runs start with no spin.", "tests": "Our sums gave free electrons' exact conductance within 1% in one, two and three dimensions, but they can miscount at a node or a small gap, usually upwards, unless the mesh there is very fine. Several metals' bulk conductances are within about 1% of those that a second code, our DFT code, gave by another method, and CoSi's and CuAl2's within 3%. A finer mesh moved most tested bulks' by at most about 1%. In seven films, of Cu, Ru, Mo, NiAl, MoP, CoSi and NbAs, a cutoff of 600 eV, 5 Å more vacuum, denser k-points or a finer mesh for the bands moved r²SCAN's conductance by at most 1.1%, its excess energy by 0.4% and its work function by 0.03 eV (0.7%). ", "lab_check": "The conductance hasn't been checked against measurements. The work functions missed our check, on 24 clean faces of ten elements, in films of 1.5 nm or more, against Derry, Kern and Worth's recommended values (as arXiv:1902.07811 quotes them). On average r²SCAN's were 0.28 eV (5.9%) off, PBEsol's 0.20 eV (4.2%) and RPBE's 0.41 eV (8.7%), mostly too low, where our mark was 5%. Their changes between faces were 38 to 43% off, against a mark of 35%, though about 89% had the right sign.", "results": {"r²SCAN": {"ballistic_conductance_along": {"[11-20]": {"in_quanta_of_2e2_over_h_per_nm_of_width": 7.08, "per_area_of_the_cross_section_per_fOhm_m2": 0.493, "the_bulk's_per_fOhm_m2": 0.6, "over_the_bulk's": 0.822, "over_the_bare_film's": 0.873, "quanta_with_the_chemical_potential_shifted_by_eV": {"-0.2": 8.88, "-0.1": 8.34, "+0.1": 7.59, "+0.2": 7.22}, "conductivity_over_the_bulk's_if_all_states_had_one_lifetime": 0.382}, "[1-100]": {"in_quanta_of_2e2_over_h_per_nm_of_width": 7.7, "per_area_of_the_cross_section_per_fOhm_m2": 0.536, "the_bulk's_per_fOhm_m2": 0.593, "over_the_bulk's": 0.903, "over_the_bare_film's": 0.928, "quanta_with_the_chemical_potential_shifted_by_eV": {"-0.2": 9.48, "-0.1": 8.7, "+0.1": 8.38, "+0.2": 8.14}, "conductivity_over_the_bulk's_if_all_states_had_one_lifetime": 0.445}}, "density_of_states_at_the_chemical_potential_per_eV_and_atom_of_the_conductor": 0.704, "the_bulk's_density_of_states": 0.369, "mean_of_the_two_faces'_work_functions_eV": 4.13, "adsorption_energy_eV_per_atom": -0.88}, "PBEsol": {"lengths_scaled_by": 0.993, "ballistic_conductance_along": {"[11-20]": {"in_quanta_of_2e2_over_h_per_nm_of_width": 8.67, "per_area_of_the_cross_section_per_fOhm_m2": 0.607, "the_bulk's_per_fOhm_m2": 0.628, "over_the_bulk's": 0.967, "over_the_bare_film's": 0.891, "quanta_with_the_chemical_potential_shifted_by_eV": {"-0.2": 9.42, "-0.1": 9.77, "+0.1": 8.42, "+0.2": 6.98}, "conductivity_over_the_bulk's_if_all_states_had_one_lifetime": 0.425}, "[1-100]": {"in_quanta_of_2e2_over_h_per_nm_of_width": 9.15, "per_area_of_the_cross_section_per_fOhm_m2": 0.641, "the_bulk's_per_fOhm_m2": 0.62, "over_the_bulk's": 1.03, "over_the_bare_film's": 0.921, "quanta_with_the_chemical_potential_shifted_by_eV": {"-0.2": 10.0, "-0.1": 10.3, "+0.1": 9.21, "+0.2": 8.39}, "conductivity_over_the_bulk's_if_all_states_had_one_lifetime": 0.478}}, "density_of_states_at_the_chemical_potential_per_eV_and_atom_of_the_conductor": 0.934, "the_bulk's_density_of_states": 0.384, "mean_of_the_two_faces'_work_functions_eV": 4.22, "adsorption_energy_eV_per_atom": -0.99}, "RPBE": {"lengths_scaled_by": 1.0061, "ballistic_conductance_along": {"[11-20]": {"in_quanta_of_2e2_over_h_per_nm_of_width": 8.27, "per_area_of_the_cross_section_per_fOhm_m2": 0.572, "the_bulk's_per_fOhm_m2": 0.604, "over_the_bulk's": 0.946, "over_the_bare_film's": 0.895, "quanta_with_the_chemical_potential_shifted_by_eV": {"-0.2": 9.29, "-0.1": 9.32, "+0.1": 8.17, "+0.2": 7.04}, "conductivity_over_the_bulk's_if_all_states_had_one_lifetime": 0.437}, "[1-100]": {"in_quanta_of_2e2_over_h_per_nm_of_width": 8.74, "per_area_of_the_cross_section_per_fOhm_m2": 0.604, "the_bulk's_per_fOhm_m2": 0.597, "over_the_bulk's": 1.01, "over_the_bare_film's": 0.926, "quanta_with_the_chemical_potential_shifted_by_eV": {"-0.2": 9.79, "-0.1": 9.74, "+0.1": 8.95, "+0.2": 8.34}, "conductivity_over_the_bulk's_if_all_states_had_one_lifetime": 0.484}}, "density_of_states_at_the_chemical_potential_per_eV_and_atom_of_the_conductor": 0.918, "the_bulk's_density_of_states": 0.408, "mean_of_the_two_faces'_work_functions_eV": 3.96, "adsorption_energy_eV_per_atom": -0.67}, "PBEsol+SOC": {"lengths_scaled_by": 0.993, "ballistic_conductance_along": {"[11-20]": {"in_quanta_of_2e2_over_h_per_nm_of_width": 8.49, "per_area_of_the_cross_section_per_fOhm_m2": 0.595, "the_bulk's_per_fOhm_m2": 0.627, "over_the_bulk's": 0.949, "over_the_bare_film's": 0.884, "quanta_with_the_chemical_potential_shifted_by_eV": {"-0.2": 9.4, "-0.1": 9.7, "+0.1": 8.13, "+0.2": 7.03}, "conductivity_over_the_bulk's_if_all_states_had_one_lifetime": 0.413}, "[1-100]": {"in_quanta_of_2e2_over_h_per_nm_of_width": 9.07, "per_area_of_the_cross_section_per_fOhm_m2": 0.635, "the_bulk's_per_fOhm_m2": 0.619, "over_the_bulk's": 1.03, "over_the_bare_film's": 0.927, "quanta_with_the_chemical_potential_shifted_by_eV": {"-0.2": 9.92, "-0.1": 10.2, "+0.1": 8.98, "+0.2": 8.38}, "conductivity_over_the_bulk's_if_all_states_had_one_lifetime": 0.467}}, "density_of_states_at_the_chemical_potential_per_eV_and_atom_of_the_conductor": 0.918, "the_bulk's_density_of_states": 0.385}}, "agreement_on_the_conductance_per_area": {"[11-20]": {"range_across_methods_as_percent_of_their_mean": 20, "it_is": "below the bulk's in every method"}, "[1-100]": {"range_across_methods_as_percent_of_their_mean": 17, "it_is": "within 3% of the bulk's in at least one method"}}, "inside_the_film": {"about": "In r²SCAN. The shares of the conductance along [11-20] weigh each state by its projections on the atoms' spheres, which favour d orbitals.", "layers": 7, "spacings_of_the_top_layers_in_the_bulk_and_here_A": [[1.59, 1.47], [1.59, 1.641], [1.59, 1.616]], "the_cover": {"atoms_per_nm2": 5.5, "height_over_the_conductor's_highest_atom_A": 0.75, "bonds_within_1.25_times_its_shortest_A": {"Mo": [2.02, 2.02, 2.02]}, "percent_of_the_conductance": 0.2}, "percent_of_the_conductance_by_layer_from_the_top": [["Mo2", 30.5], ["P2", 1.6], ["Mo2", 20.0], ["P2", 1.5], ["Mo2", 21.7], ["P2", 0.8], ["Mo2", 23.8]]}, "structure_in_r²SCAN": {"repeat_A": [[4.8539, 2.8024, 0.0], [-1.618, 2.8024, 0.0]], "currents'_directions": {"[11-20]": [1.0, 0.0, 0.0], "[1-100]": [0.0, -1.0, 0.0]}, "atoms_A": [["Mo", 0.043, -0.071, 7.592], ["P", 1.66, 0.863, 8.994], ["Mo", 0.041, -0.072, 10.68], ["P", 1.66, 0.862, 12.266], ["Mo", 0.045, -0.07, 13.882], ["P", 1.67, 0.868, 15.548], ["Mo", 0.031, -0.078, 16.999], ["Mo", 1.659, 2.73, 7.592], ["P", 3.278, 3.665, 8.993], ["Mo", 1.661, 2.731, 10.682], ["P", 3.277, 3.665, 12.269], ["Mo", 1.654, 2.727, 13.885], ["P", 3.266, 3.658, 15.501], ["Mo", 1.667, 2.735, 16.991], ["H", 0.045, 1.798, 17.747]]}, "run_times": ["r²SCAN relaxation of a bulk crystal, in VASP, 4 runs (1 to 2 atoms): 13 to 80 s each on 16 vCPUs (AMD EPYC).", "r²SCAN bands of a bulk crystal, in VASP (2 atoms): 307 s on 16 vCPUs (AMD EPYC).", "PBEsol relaxation of a bulk crystal, in VASP, 4 runs (1 to 2 atoms): 6 to 25 s each on 16 vCPUs (AMD EPYC).", "PBEsol bands of a bulk crystal, in VASP (2 atoms): 85 s on 16 vCPUs (Intel Xeon).", "RPBE relaxation of a bulk crystal, in VASP, 4 runs (1 to 2 atoms): 9 to 28 s each on 16 vCPUs (AMD EPYC).", "RPBE bands of a bulk crystal, in VASP (2 atoms): 112 s on 16 vCPUs (AMD EPYC).", "PBEsol bands with spin–orbit coupling of a bulk crystal, in VASP (2 atoms): 344 s on 16 vCPUs (AMD EPYC).", "PBEsol relaxation of a film, in VASP, 10 runs (7 to 15 atoms): 70 to 2,864 s each on 16 vCPUs (AMD EPYC, Intel Xeon).", "r²SCAN relaxation of a film, in VASP, 4 runs (7 to 15 atoms): 235 to 2,699 s each on 16 vCPUs (AMD EPYC, Intel Xeon).", "r²SCAN single point of a film, in VASP, 7 runs (7 to 15 atoms): 196 to 2,214 s each on 16 vCPUs (AMD EPYC, Intel Xeon).", "r²SCAN bands of a film, in VASP, 2 runs (7 to 15 atoms): 297 to 1,675 s each on 16 vCPUs (AMD EPYC, Intel Xeon).", "r²SCAN single point of a bulk crystal, in VASP, 2 runs (1 to 2 atoms): 17 to 59 s each on 16 vCPUs (AMD EPYC, Intel Xeon).", "PBEsol bands of a film, in VASP, 2 runs (7 to 15 atoms): 144 to 930 s each on 16 vCPUs (AMD EPYC).", "PBEsol single point of a bulk crystal, in VASP, 2 runs (1 to 2 atoms): 12 to 16 s each on 16 vCPUs (AMD EPYC, Intel Xeon).", "RPBE bands of a film, in VASP, 2 runs (7 to 15 atoms): 115 to 662 s each on 16 vCPUs (AMD EPYC, Intel Xeon).", "RPBE single point of a bulk crystal, in VASP, 2 runs (1 to 2 atoms): 9 to 16 s each on 16 vCPUs (AMD EPYC).", "PBEsol bands with spin–orbit coupling of a film, in VASP, 2 runs (7 to 15 atoms): 498 to 2,855 s each on 16 vCPUs (AMD EPYC, Intel Xeon).", "PBEsol relaxation of a film, in VASP, which ended unfinished, 2 runs (15 atoms): 2,263 to 2,931 s each on 16 vCPUs (AMD EPYC).", "r²SCAN relaxation of a molecule, in VASP, 2 runs (2 atoms): 26 to 31 s each on 16 vCPUs (AMD EPYC).", "r²SCAN single point of a molecule, in VASP (2 atoms): 12 s on 16 vCPUs (AMD EPYC).", "PBEsol single point of a film, in VASP (7 atoms): 123 s on 16 vCPUs (Intel Xeon).", "PBEsol relaxation of a molecule, in VASP, 2 runs (2 atoms): 6 to 11 s each on 16 vCPUs (AMD EPYC, Intel Xeon).", "PBEsol single point of a molecule, in VASP (2 atoms): 7 s on 16 vCPUs (AMD EPYC).", "RPBE single point of a film, in VASP (7 atoms): 148 s on 16 vCPUs (Intel Xeon).", "RPBE relaxation of a molecule, in VASP, 2 runs (2 atoms): 6 to 25 s each on 16 vCPUs (AMD EPYC).", "RPBE single point of a molecule, in VASP (2 atoms): 8 s on 16 vCPUs (AMD EPYC)."]}